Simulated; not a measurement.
{"formula": "CsHoIn2Br6", "space_group": "R3", "property": "refractive index and optical absorption", "method": {"name": "r²SCAN+rVV10 by independent particles, moved to HSE06's gap, without excitons, local fields, phonons or spin–orbit coupling", "program": "our DFT code", "known_error": "We have no test with 4f electrons held in the core, and in our tests on 54 other crystals with direct gaps over 1.2 eV, it missed the refractive index measured below the gap by 3% on average."}, "notes": ["The 4f electrons of Ho are held in the core, so every transition from or to them is missing, and the real crystal can absorb light below these onsets.", "Spin–orbit coupling, which is left out, may lower the onsets.", "The onsets share the error of HSE06's gap. In our tests on six semiconductors with 4f electrons in the core, HSE06's gap was narrower than the measured one, mostly an edge of absorption, by 0.35 eV on average and by up to 0.6.", "Coordinates of k are in the reciprocal axes of the conventional cell.", "The remaining notes are on the crystal's structure and ground state.", "Ho is calculated as trivalent, with its 4f electrons held in the core, so their moment and levels are left out. Its PAW file is pslibrary's, regenerated with an added f projector that was set by agreement with VASP.", "The gap in r²SCAN+rVV10 is usually too narrow, but the 4f levels that are left out, above all Pr's and Tb's, can really lie inside a wide gap, and make the real one narrower still."], "caution": "The crystal's structure or ground state is in some doubt; see the notes after the results.", "values": {"refractive_index_at_long_wavelengths": 1.97, "electronic_permittivity": 3.88, "refractive_index_at_589_nm": 2.06, "refractive_index_at_589_nm_by_polarisation": {"across c": 2.07, "along c": 2.03}, "birefringence_at_long_wavelengths": 0.03, "birefringence_at_589_nm": 0.037, "abbe_number": 15, "onset_of_direct_absorption_at_1_per_μm_eV": 4.08, "onset_above_band_gap_eV": 0.23, "onset_of_direct_absorption_at_10_per_μm_eV": 4.08, "direct_absorption_at_589_nm_per_μm": 0, "efficiency_of_an_ideal_solar_cell_0.5_μm_thick_by_direct_absorption_percent": 0.0}, "structure": {"cell": {"a": 8.325, "c": 18.851}, "sites": [["Cs", "3a", 0, 0, 0], ["Ho", "3a", 0, 0, 0.4623], ["In", "3a", 0, 0, 0.2435], ["In", "3a", 0, 0, 0.7706], ["Br", "9b", 0.0469, 0.3023, 0.5393], ["Br", "9b", 0.0407, 0.7655, 0.3654]], "relaxed_in": "r²SCAN+rVV10", "starting_structure": "a calculated one from the Alexandria database"}, "ground_state": {"method": "r²SCAN+rVV10", "program": "our DFT code", "energy_above_hull_meV_per_atom": 71, "magnetic_order_without_4f_moments": "none"}, "notes_on_the_results": {"notes": ["Every transition is moved up by 0.50 eV, which makes the least direct gap 4.08 eV, as in HSE06. The band gap in HSE06 is 3.85 eV, and without phonons nothing is absorbed between the two.", "The transition across r²SCAN+rVV10's least direct gap, at a point near k = (0.69, −0.51, 0.65), is allowed: its Kane energy 2|p|²/m is 1.33 eV, as a mean over polarisations (1.5 across c and 1.0 along c).", "Up to 11 eV, the mean ε₂, smoothed by 0.1 eV, has peaks of 5.2 at 4.4 eV, 5.5 at 6.0 eV, 3.5 at 8.3 eV and 3.7 at 9.1 eV.", "The remaining notes are on the crystal's structure and ground state.", "The crystal's relaxation moved far from the starting structure."]}, "run_times": {"this_property": ["Our DFT code, HSE06 single point with band energies (10 atoms, 16 k-points, bands at 4 k-points): 45 s on 16 vCPUs (AMD EPYC).", "Our DFT code, r²SCAN+rVV10 single point with independent-particle optics (10 atoms, 50 k-points, 113 bands, k·p interpolation between the k-points): 26 s on 4 vCPUs (AMD EPYC).", "Our DFT code, r²SCAN+rVV10 single point with independent-particle optics (10 atoms, 50 k-points, 1 k-point for the optics, 35 empty bands): 25 s on 4 vCPUs (AMD EPYC).", "Together these used 15 vCPU-minutes."]}}